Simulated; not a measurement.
{"formula": "TlBe2NpCl8", "space_group": "R-3", "property": "orbital make-up of the electronic states", "method": {"name": "r²SCAN+U (U = 1 eV on Np), with Löwdin's projections of the states", "program": "dft", "known_error": "We haven't tested it with a U on an f shell, and without a U another choice of orbitals often changes a share by 10 to 60% of itself, and typically moves a centre by 0.1 eV, or by 0.3 for an early metal's d and 0.7 for a metal's p."}, "notes": ["The DFT code projects the states on free atoms' orbitals, made orthogonal by Löwdin's method, and our own script averages over energy, so counts and shares are approximate.", "A shell's centre is the mean energy of the middle 80% of its filled states, over all its element's atoms, and its marks are the means around their 10% and 90% points. Its count includes its share of the bonds, so a formally empty shell has one too.", "Energies are from the valence-band top, and states are counted down to −12 eV, or −17 for Tl 6s, Tl 6p, Np 6d and Cl 3p. A shell may have gaps between its marks, so its centre is a mean and needn't be a level. Weight in a distant band can pull a mark far out, and the centre too.", "The U lowers the filled states of the shell that it acts on and raises the empty ones, so these figures depend on its size.", "In reality the 5f states of Np are much changed by spin–orbit coupling and by correlation, which are left out, so their figures are only a rough guide.", "The shares of the highest filled and the lowest empty state are means over any states that are degenerate with them. Those within 0.3 eV can differ, since a flatter band nearby can outweigh that state.", "The rest of the states lies in shells that aren't named, such as most elements' outer s, or in no orbital, as between the atoms. Most metals' empty p shells aren't projected on, so their neighbours' counts and shares take in part of that weight.", "The d shell of Np is wide enough to take in part of the neighbours' states, so its weight in the filled states can be too high.", "These states are calculated without spin–orbit coupling, which would split Tl 6p.", "The remaining notes are on the crystal's structure and ground state.", "The ground state's moments on neptunium are the spins alone, without the orbital moments that spin–orbit coupling brings. The real moments on neptunium, and their order, may be quite different, or they may vanish.", "r²SCAN+U can choose the wrong magnetic order, or give one to a crystal that really has none."], "caution": "The crystal's structure or ground state is in some doubt; see the notes after the results.", "structure": {"cell": {"a": 6.186, "c": 27.739}, "sites": [["Tl", "3a", 0, 0, 0], ["Be", "6c", 0, 0, 0.2546], ["Np", "3b", 0, 0, 0.5], ["Cl", "6c", 0, 0, 0.3242], ["Cl", "18f", 0.0154, 0.3187, 0.7727]], "relaxed_in": "r²SCAN+U (U = 1 eV on Np)", "starting_structure": "a calculated one from the Alexandria database"}, "values": {"filled_shells": {"Tl 6s": {"electrons_per_atom": 2.0, "centre_eV": -3.63, "lower_mark_eV": -4.8, "upper_mark_eV": -1.5}, "Tl 6p": {"electrons_per_atom": 0.5, "centre_eV": null, "lower_mark_eV": null, "upper_mark_eV": -1.4}, "Np 6d": {"electrons_per_atom": 1.5, "centre_eV": null, "lower_mark_eV": null, "upper_mark_eV": -2.3}, "Np 5f": {"electrons_per_atom": 4.2, "centre_eV": -0.28, "lower_mark_eV": -1.7, "upper_mark_eV": 0.0}, "Cl 3p": {"electrons_per_atom": 5.4, "centre_eV": -2.83, "lower_mark_eV": -4.7, "upper_mark_eV": -1.4}}, "shares_within_0.3_eV_of_the_valence_band_top_percent": {"Np 5f": 90, "Cl 3p": 9, "the rest": 1}, "shares_within_0.3_eV_of_the_conduction_band_bottom_percent": {"Np 5f": 95, "Cl 3p": 2, "the rest": 2}, "shares_of_the_highest_filled_state_percent": {"Np 5f": 86, "Cl 3p": 12, "Tl 6s": 1, "the rest": 1}, "shares_of_the_lowest_empty_state_percent": {"Np 5f": 98, "Cl 3p": 1, "the rest": 1}, "other_spins_edge_below_the_valence_band_top_eV": 0.91, "other_spins_edge_above_the_conduction_band_bottom_eV": 0.82, "top_and_bottom_have_opposite_spins": false}, "ground_state": {"method": "r²SCAN+U", "program": "dft", "energy_above_hull_meV_per_atom": 56, "magnetic_order": "ferromagnetic", "kind_of_order_is_decided_in_this_method": false}, "notes_on_the_results": {"notes": ["Part of Tl 6p lies far down, among the s bands, which pull its lower mark down to −15.0 eV, and can pull its centre too, which comes out at −4.32 eV, so neither is given as a value.", "Part of Np 6d lies far down, among the s bands, which pull its lower mark down to −15.4 eV, and can pull its centre too, which comes out at −5.52 eV, so neither is given as a value.", "The remaining notes are on the crystal's structure and ground state.", "The magnetic order is undecided, since the lowest states are too close to rank with confidence.", "The electrons with a U may settle in several states, and this is the lowest that a search found in this cell."]}, "run_times": {"this_property": ["r²SCAN+U single point with density of states (12 atoms, 5×5×5 k-mesh, 11×11×11 k-mesh for the density of states, spin-polarised): 95 s on 16 vCPUs (Intel Xeon)."]}}